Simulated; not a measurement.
{"formula": "HfGeTe", "space_group": "P4/nmm", "property": "orbital make-up of the electronic states", "method": {"name": "r²SCAN+rVV10, with Löwdin's projections of the states", "program": "our DFT code", "known_error": "In our tests on 61 crystals, our DFT code and VASP agreed within 0.05 eV on a centre and 1 point on a share nine times in ten, but another choice of orbitals often changes a share by 10 to 60% of itself, and typically moves a centre by 0.1 eV, or by 0.3 for an early metal's d and 0.7 for a metal's p."}, "notes": ["Our DFT code projects the states on free atoms' orbitals, made orthogonal by Löwdin's method, and our own script averages over energy, so counts and shares are approximate.", "A shell's centre is the mean energy of the middle 80% of its filled states, over all its element's atoms, and its marks are the means around their 10% and 90% points. Its count includes its share of the bonds, so a formally empty shell has one too.", "Energies are from the Fermi level, and states are counted down to −17 eV. A shell may have gaps between its marks, so its centre is a mean and needn't be a level. Weight in a distant band can pull a mark far out, and the centre too.", "Densities of states are of both spins, and are converged to about 5%, except beside narrow peaks and in dips. Those at the Fermi level are averaged over about 0.1 eV, so beside a steep edge they take in its tail.", "The rest of the states lies in shells that aren't named, such as most elements' outer s, or in no orbital, as between the atoms. Most metals' empty p shells aren't projected on, so their neighbours' counts and shares take in part of that weight.", "These states are calculated without spin–orbit coupling, which would split Hf 5d and Te 5p."], "values": {"filled_shells": {"Hf 5d": {"electrons_per_atom": 3.1, "centre_eV": null, "lower_mark_eV": null, "upper_mark_eV": -1.0}, "Ge 4s": {"electrons_per_atom": 1.3, "centre_eV": -8.91, "lower_mark_eV": -12.0, "upper_mark_eV": -3.8}, "Ge 4p": {"electrons_per_atom": 2.8, "centre_eV": null, "lower_mark_eV": null, "upper_mark_eV": -1.3}, "Te 5s": {"electrons_per_atom": 1.7, "centre_eV": -11.71, "lower_mark_eV": -12.6, "upper_mark_eV": -8.4}, "Te 5p": {"electrons_per_atom": 4.4, "centre_eV": -3.28, "lower_mark_eV": -5.4, "upper_mark_eV": -1.5}}, "states_at_the_fermi_level_per_eV_per_atom": 0.19, "mean_states_per_eV_per_atom_in_ranges_from_the_fermi_level": {"−1.5 to 0 eV": 0.34, "−0.3 to 0 eV": 0.13, "0 to 0.3 eV": 0.21, "0 to 1.5 eV": 0.39}, "shares_at_the_fermi_level_percent": {"Hf 5d": 58, "Ge 4p": 21, "Te 5p": 13, "Ge 4s": 4, "Te 5s": 1, "the rest": 3}, "states_at_the_fermi_level_per_eV_per_atom_of_its_element": {"Hf 5d": 0.33, "Ge 4s": 0.022, "Ge 4p": 0.12, "Te 5s": 0.007, "Te 5p": 0.074}}, "structure": {"origin_choice": 2, "cell": {"a": 3.721, "c": 9.908}, "sites": [["Hf", "2c", 0.25, 0.25, 0.214], ["Ge", "2a", 0.75, 0.25, 0], ["Te", "2c", 0.25, 0.25, 0.6526]], "relaxed_in": "r²SCAN+rVV10", "starting_structure": "a calculated one from the Materials Project"}, "ground_state": {"method": "r²SCAN+rVV10", "program": "our DFT code", "energy_above_hull_meV_per_atom": 0, "magnetic_order": "none"}, "notes_on_the_results": {"notes": ["Part of Hf 5d lies far down, among the s bands, which pull its lower mark down to −8.6 eV, and can pull its centre too, which comes out at −3.03 eV, so neither is given as a value.", "Part of Ge 4p lies far down, among the s bands, which pull its lower mark down to −9.2 eV, and can pull its centre too, which comes out at −3.71 eV, so neither is given as a value.", "Within 1.5 eV of the Fermi level the density of states, per eV and atom and averaged over about 0.1 eV, is highest (0.83) at −1.35 eV. Within 1.5 eV of the Fermi level it is lowest (0.12) at −0.20 eV."]}, "run_times": {"this_property": ["Our DFT code, r²SCAN+rVV10 single point with density of states (6 atoms, 400 k-points, 2,268-point k-mesh for the density of states): 11 s on 16 vCPUs (AMD EPYC)."]}}